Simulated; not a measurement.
{"formula": "GaS", "space_group": "P6_3/mmc", "property": "an insulator's band gap by Slater's half-occupation idea, a semilocal stand-in for GW", "method": {"name": "the DFT-1/2 method, starting from the crystal as relaxed in r²SCAN+rVV10", "program": "VASP 6.6.1; Quantum ESPRESSO 7.5 for the free atoms' tabulated potentials", "run_in": "PBEsol-1/2", "in_general": "Ferreira, Marques and Teles's method (2008) adds to PBEsol the change in an atom's potential on losing half an electron, cut off to give the widest gap. It is self-consistent, without spin–orbit coupling. Against Tran and Blaha's measured gaps (2017), ours average 0.3 eV too wide for 32 semiconductors (at worst 1.0), and too narrow for five wide-gap oxides (0.5), seven wide-gap halides (1.0), and copper(I) oxide and halides (0.9). Quantum ESPRESSO's atomic code gives that change in the potential, and VASP the levels. Our own scripts trim the change, add it to the PAW data, choose the shells and radii, and find the band edges.", "caveats": ["Its base functional and its rule for d shells were kept here partly because the alternatives overshot measured gaps further, and this crystal may have been among those compared."]}, "caution": "Some of these results are doubtful; see the notes after them.", "structure": {"cell": {"a": 3.579, "c": 15.565}, "sites": [["Ga", "4f", "1/3", "2/3", 0.1717], ["S", "4f", "1/3", "2/3", 0.6029]], "relaxed_in": "r²SCAN+rVV10", "starting_structure": "a measured one from the Crystallography Open Database"}, "values": {"band_gap_in_PBEsol-1/2_in_eV": 2.47, "excess_of_the_least_direct_gap_over_the_band_gap_in_PBEsol-1/2_in_eV": 0.14}, "notes_on_the_results": {"notes": ["Band gap in PBEsol-1/2, by VASP, on the structure that r²SCAN+rVV10 gave: 2.47 eV, indirect, from Γ to M. The least direct gap is 2.61 eV, at Γ.", "In plain PBEsol, the valence top's projection on the atoms' orbitals is 74% S p and 17% Ga p. Half an electron was taken from S 3p.", "The radius was scanned on a coarser k-mesh, where plain PBEsol gives a gap of 1.49 eV. With S 3p's potential cut off at 1.57, 1.83 and 2.14 Å, the gap is 2.37, 2.47 and 2.21 eV, so 1.77 Å was taken, at the peak of a curve through those.", "With the correction, Ga 4p holds 16% of the top on that mesh, short of the quarter from which a shell is corrected. Correcting it too, with a quarter of an electron from each bonded shell, would give 2.07 eV there, in place of 2.47. That threshold is only a convention, and a like crystal may fall on its other side.", "With the correction, the projection is 71% S p and 16% Ga p at the valence top, and 31% Ga p, 24% S p, 16% Ga d and 12% S s at the conduction bottom.", "Band gap in r²SCAN+rVV10 itself, by our DFT code in the ground state: 1.86 eV, indirect, from Γ to M."]}, "run_times": {"this_calculation": ["VASP, PBEsol-1/2 ground state and band-edge search, with the coarser runs that choose the correction (8 atoms, 98 k-points): 1.7 min on 16 vCPUs (AMD EPYC)."]}}